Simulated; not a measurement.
{"formula": "CoRe2O8", "space_group": "P-3m1", "property": "refractive index and optical absorption", "method": {"name": "r²SCAN+U+rVV10 by independent particles, moved to HSE06's gap, without excitons, local fields, phonons or spin–orbit coupling", "program": "dft", "known_error": "We have no test on magnets, and in our tests on 54 other crystals with direct gaps over 1.2 eV, it missed the refractive index measured below the gap by 3% on average."}, "notes": ["Those differ slightly, which adds to the error of any difference between the runs, and can by itself fail a check.", "In a magnet one shift for all transitions is crude, and those within an ion's own shell, which colour many such crystals, are missing. Local fields would lower the index and the absorption most for light polarised perpendicular to its layers. In our tests on four layered semiconductors, that index less the one within the layers was 0.2 to 0.6 too high, so a large birefringence may be half the real one, and a small one many times too small or of the wrong sign. If p, d or f levels of Re form a band edge, spin–orbit coupling mixes them, which can brighten a weak or forbidden transition, though not one that parity forbids, and can shrink the spread between polarisations.", "The onsets share the error of HSE06's gap. In our tests on 44 magnetic insulators of 3d metals, HSE06 missed the measured gap, mostly an edge of absorption, by 0.7 eV on average, and was usually too wide.", "The remaining notes are on the crystal's structure and ground state.", "In our tests on oxides, the gap in r²SCAN with a U missed measured ones by 0.5 eV on average, and was about as often too wide as too narrow.", "r²SCAN+U+rVV10 can choose the wrong magnetic order, or give one to a crystal that really has none."], "caution": "The crystal's structure or ground state is in some doubt; see the notes after the results.", "structure": {"cell": {"a": 5.749, "c": 5.901}, "sites": [["Co", "1a", 0, 0, 0], ["Re", "2d", "1/3", "2/3", 0.291], ["O", "2d", "1/3", "2/3", 0.581], ["O", "6i", 0.1692, 0.8308, 0.195]], "relaxed_in": "r²SCAN+U+rVV10 (U = 2.3 eV on Co)", "starting_structure": "a calculated one from the Materials Project"}, "values": {"refractive_index_at_long_wavelengths": 2.0, "electronic_permittivity": 4.01, "refractive_index_at_589_nm": 2.07, "refractive_index_at_589_nm_by_polarisation": {"across c": 2.07, "along c": 2.05}, "birefringence_at_long_wavelengths": 0.016, "birefringence_at_589_nm": 0.024, "abbe_number": 22, "onset_of_direct_absorption_at_1_per_μm_eV": 3.95, "onset_above_band_gap_eV": 0.13, "onset_of_direct_absorption_at_10_per_μm_eV": 4.36, "direct_absorption_at_589_nm_per_μm": 0, "efficiency_of_an_ideal_solar_cell_0.5_μm_thick_by_direct_absorption_percent": 0.1}, "ground_state": {"method": "r²SCAN+U+rVV10", "program": "dft", "energy_above_hull_meV_per_atom": 0, "magnetic_order": "ferromagnetic", "kind_of_order_is_decided_in_this_method": false}, "notes_on_the_results": {"notes": ["Every transition is moved up by 0.82 eV, which makes the least direct gap 3.88 eV, as in HSE06. The band gap in HSE06 is 3.82 eV, and without phonons nothing is absorbed between the two.", "The transition across r²SCAN+U+rVV10's least direct gap, at L, is forbidden or nearly so: its Kane energy 2|p|²/m is under 0.01 eV. The first transition at that point whose mean Kane energy is 1 eV or more lies 1.45 eV higher.", "Some polarisation reaches 1 per μm at 3.93 eV, and at 4.21 eV all of them do, a spread of 0.28 eV. By axis, it is first reached at 3.93 eV across c and 4.21 eV along c. In between, the strongest absorption falls back to 1.8 per μm, at 4.08 eV.", "Up to 11 eV, the mean ε₂, smoothed, has peaks of 1.9 at 4.5 eV, 8.5 at 6.0 eV, 5.6 at 7.4 eV and 3.0 at 9.6 eV.", "The remaining notes are on the crystal's structure and ground state.", "The magnetic order is undecided, since the lowest states are too close to rank with confidence.", "The gap depends on the order: in r²SCAN+U+rVV10 and on the same k-points, another state, with opposed spins and no net moment, has a gap that is 0.07 eV wider."]}, "run_times": {"this_property": ["HSE06 single point, 2 runs (11 atoms, 48 k-points, spin-polarised): 36 to 40 s each on 16 vCPUs (AMD EPYC).", "PBEsol+U single point (11 atoms, 18 k-points, spin-polarised): 3 s on 4 vCPUs (AMD EPYC).", "PBEsol+U search for the lowest filling of the orbitals (11 atoms, 18 k-points, spin-polarised, light settings): 66 s on 4 vCPUs (AMD EPYC).", "PBEsol+U single point, 5 runs (11 atoms, 18 k-points, spin-polarised): 6 to 7 s each on 4 vCPUs (AMD EPYC), summing to 34 s.", "r²SCAN+U+rVV10 single point with independent-particle optics, 2 runs (11 atoms, 384 k-points, spin-polarised): 22 s (1 k-point for the optics, 34 empty bands) and 3.0 min (51 empty bands) on 16 vCPUs.", "Together these used 82 vCPU-minutes."]}}